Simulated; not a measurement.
{"formula": "Sr4Nb2O9", "space_group": "P6_3/m", "property": "dielectric response", "method": {"name": "r²SCAN perturbation theory, at 0 K", "program": "dft", "known_error": "In our tests against measurements, in r²SCAN, electronic permittivities under 5, in transition metals' compounds, were typically 10% off (4 crystals), and static ones under 20 were 4% off (85, mostly measured at room temperature)."}, "notes": ["The indices and the reflectance, at normal incidence, hold well below the gap and above the vibrations, and the polarisability is by Clausius and Mossotti's relation. A single permittivity is a mean over directions, and the single index and the reflectance follow from the mean electronic permittivity. The principal indices are listed lowest first, and the birefringence is their spread.", "Tensors have x along a and y in the plane of a and b, and a Born tensor is that of the atom at its site's listed position, with a row for each direction of the field. An element's sites are numbered in the structure's order.", "The listed frequencies are harmonic, at Γ and transverse, with each degenerate set given once. Stability away from Γ wasn't calculated.", "The remaining notes are on the crystal's structure and ground state.", "In a wide-gap oxide of Ti, V, Nb, Ta, Mo or W, the gap in r²SCAN is typically 0 to 15% below the measured edge of absorption, by our tests."], "structure": {"cell": {"a": 5.883, "c": 15.692}, "sites": [["Sr", "2a", 0, 0, 0.25], ["Sr", "2b", 0, 0, 0], ["Sr", "4f", "1/3", "2/3", 0.1389], ["Nb", "4f", "1/3", "2/3", 0.6542], ["O", "6h", 0.448, 0.0374, 0.25], ["O", "12i", 0.0826, 0.3501, 0.6032]], "relaxed_in": "r²SCAN", "starting_structure": "a calculated one from the Materials Project"}, "values": {"static_permittivity": 17.6, "electronic_permittivity": 3.55, "ionic_permittivity": 14.0, "refractive_index": 1.89, "principal_refractive_indices": [1.814, 1.92, 1.92], "birefringence": 0.105, "reflectance_below_the_gap": 0.094, "electronic_polarisability_Å3_per_formula_unit": 25.8, "static_permittivity_tensor": [[16.5, 0, 0], [0, 16.5, 0], [0, 0, 19.6]], "electronic_permittivity_tensor": [[3.69, 0, 0], [0, 3.69, 0], [0, 0, 3.29]], "born_charges_e": [{"site": "Sr1", "mean": 2.43, "tensor": [[2.83, 0.02, 0], [-0.02, 2.83, 0], [0, 0, 1.63]]}, {"site": "Sr2", "mean": 3.0, "tensor": [[2.67, 0.29, 0], [-0.29, 2.67, 0], [0, 0, 3.67]]}, {"site": "Sr3", "mean": 2.51, "tensor": [[2.81, -0.12, 0], [0.12, 2.81, 0], [0, 0, 1.91]]}, {"site": "Nb", "mean": 4.88, "tensor": [[5.17, -0.03, 0], [0.03, 5.17, 0], [0, 0, 4.31]]}, {"site": "O1", "mean": -2.28, "tensor": [[-1.71, -0.33, 0], [-0.35, -2.92, 0], [0, 0, -2.22]]}, {"site": "O2", "mean": -2.23, "tensor": [[-1.74, -0.59, -0.15], [-0.58, -3.1, -0.88], [-0.17, -0.98, -1.84]]}], "infrared_active_frequencies_cm-1": [49, 101, 104, 138, 175, 185, 213, 255, 319, 336, 365, 444, 522, 644, 753], "permittivity_that_each_adds": [3.48, 0.28, 3.34, 0.68, 0.19, 0.68, 2.18, 0.09, 0.79, 0.54, 0.53, 0.03, 0.32, 0.82, 0.07], "other_optical_frequencies_cm-1": [52, 53, 61, 64, 69, 109, 118, 121, 132, 138, 160, 162, 169, 174, 196, 203, 212, 214, 215, 263, 275, 279, 318, 323, 328, 334, 344, 370, 376, 377, 382, 445, 454, 455, 530, 530, 606, 641, 648, 652, 794, 799, 803], "highest_polar_longitudinal_frequency_cm-1": 789}, "ground_state": {"method": "r²SCAN", "program": "dft", "energy_above_hull_meV_per_atom": 0, "magnetic_order": "none"}, "notes_on_the_results": {"notes": ["Of the 14.0 that the ions add to the mean permittivity, 3.48 comes from the vibration at 49 cm⁻¹ (kinetic energy 70% Sr, 15% O and 15% Nb), 3.34 from that at 104 cm⁻¹ (56% O and 42% Sr) and 2.18 from that at 213 cm⁻¹ (49% O, 33% Sr and 18% Nb). The polar vibrations' mean frequency, weighted by what each adds and taken over inverse squares, is 85 cm⁻¹.", "The lowest optical vibration's kinetic energy is 70% Sr, 15% O and 15% Nb, and the highest one's 95% O.", "The structure's symmetry forbids piezoelectricity.", "The remaining notes are on the crystal's structure and ground state.", "The crystal's relaxation began in space group P-1 with 30 atoms in the primitive cell, and ended within 0.03 Å of the higher symmetry of space group P6_3/m."]}, "run_times": {"this_property": ["r²SCAN DFPT Γ-point phonons, permittivity and Born charges with their ground state (30 atoms, 24 k-points, further k-points of its own for the field's response): 1.9 min on 16 vCPUs (AMD EPYC)."]}}